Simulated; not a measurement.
{"formula": "BaTi(AsO4)2", "space_group": "P-3", "property": "effective masses", "method": {"name": "r²SCAN without spin–orbit coupling or phonons, as the bare bands' conductivity masses, averaged over each edge's carriers at 300 K", "program": "The DFT code and BoltzTraP2 26.3.1"}, "notes": ["A carrier's mass is the harmonic mean over directions.", "The distance to the next band is the least at one k-point, among the states within 0.1 eV of the edge.", "Coordinates of k are in the reciprocal axes of the conventional cell.", "The remaining notes are on the crystal's structure and ground state.", "In a wide-gap oxide of Ti, V, Nb, Ta, Mo or W, the gap in r²SCAN is typically 0 to 15% below the measured edge of absorption, by our tests."], "caution": "Some of these results are doubtful; see the notes after them.", "values": {"electron_mass_mₑ": 3.4, "electron_masses_by_direction_mₑ": {"in the ab plane": 2.4, "along c": 23}, "electron_density_of_states_mass_mₑ": 7.8, "effective_density_of_conduction_states_at_300_K_per_cm3": 5.5e+20, "conduction_bottom_at": "M", "distance_to_the_next_conduction_band_eV": 0.22, "hole_mass_mₑ": 4.2, "hole_masses_by_direction_mₑ": {"in the ab plane": 3.7, "along c": 5.9}, "hole_density_of_states_mass_mₑ": 8.6, "effective_density_of_valence_states_at_300_K_per_cm3": 6.3e+20, "valence_top_at": "near k = (0.33, 0.33, 0.12)", "distance_to_the_next_valence_band_eV": 0.0}, "structure": {"cell": {"a": 5.104, "c": 7.653}, "sites": [["Ba", "1a", 0, 0, 0], ["Ti", "1b", 0, 0, 0.5], ["As", "2d", "1/3", "2/3", 0.2773], ["O", "2d", "1/3", "2/3", 0.0606], ["O", "6g", 0.0527, 0.3257, 0.3464]], "relaxed_in": "r²SCAN", "starting_structure": "a calculated one from the Alexandria database"}, "ground_state": {"method": "r²SCAN", "program": "dft", "energy_above_hull_meV_per_atom": 14, "magnetic_order": "none"}, "notes_on_the_results": {"notes": ["The remaining notes are on the crystal's structure and ground state.", "The crystal lies 14 meV per atom above another structure of this formula, one from the Materials Project in space group C2/m."], "on_the_method": {"known_error": "We have no test on bands as narrow as its electrons' and holes', whose masses depend strongly on the functional, and whose real carriers often hop as small polarons."}}, "run_times": {"this_property": ["r²SCAN single point with band energies, 3 runs (12 atoms, 75 k-points): from 10 s (bands at 1 k-point) to 18 s (bands at 68 k-points) on 4 vCPUs (Intel Xeon), summing to 42 s.", "r²SCAN single point with band energies, 3 runs (12 atoms, 75 k-points): from 8 s (bands at 287 k-points) to 13 s (bands at 320 k-points) on 16 vCPUs (Intel Xeon), summing to 30 s.", "BoltzTraP2, band interpolation and Boltzmann transport (12 atoms, 7 bands, 345 irreducible k-points): 9 s on 4 vCPUs (AMD EPYC).", "Together these used 11 vCPU-minutes."]}}